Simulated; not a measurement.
{"formula": "La2Ga3Ge4", "space_group": "Cmce", "property": "optical response and colour of a metal", "method": {"name": "r²SCAN", "program": "dft", "known_error": "In our tests on 21 metals, its reflectance near 633 nm missed the measured one by 4 percentage points in the median, but by 19 to 28 in copper, TiN and AuAl₂, and in an earlier test by 38 in VN."}, "notes": ["The spectrum is that of independent particles, without local fields or spin–orbit coupling. The free electrons' damping isn't calculated, but taken as 0.1 eV. The transitions between bands are smeared by 0.1 eV, and their lifetimes, which would smooth peaks and dips, are left out.", "A reflectance is a flat surface's at normal incidence, and the colour is that of its mirror reflection in daylight. They and ε are means over polarisations. The film is free-standing and has that mean ε, and the sunlight is AM1.5G. The sphere is far smaller than the wavelength, and a value for a range is a mean over photon energy.", "r²SCAN misplaces the f levels of La, so the transitions from or to them are unreliable.", "The lowest plasmon is taken as the first energy at which ε₁ rises through zero with an ε₂ under 2, or under 5 if that zero is sharp. The strongest peak of energy loss can lie far higher. Over 8 eV ε₁ often grazes zero, so the plasmon can be many eV wide, and another zero could have counted. Its energy hasn't been tested against measurement."], "values": {"unscreened_plasma_energy_of_free_electrons_eV": 3.33, "least_unscreened_plasma_energy_over_polarisations_eV": 1.29, "polarisation_of_plasmon_and_onset": "along a", "lowest_plasmon_eV": 14.13, "interband_onset_eV": null, "reflectance_percent": {"450 nm": 64, "550 nm": 64, "633 nm": 64, "650 nm": 64}, "permittivity_at_633_nm": {"ε1": -3.9, "ε2": 34}, "interband_ε2": {"0.5 eV": 46, "0.75 eV": 58, "1 eV": 62, "1.25 eV": 55, "1.5 eV": 46, "2 eV": 33, "3 eV": 20, "5 eV": 7.5}, "plasmonic_quality_−ε1/ε2_at_633_nm": 0.12, "colour_CIELAB": {"L*": 84, "a*": 0, "b*": 0, "C*": 0}, "sunlight_absorbed_by_an_opaque_piece_percent": 34, "daylight_through_a_10_nm_film_percent": 13, "width_of_hyperbolic_range_eV": 0.15, "absorption_of_a_small_sphere_in_water_um2_per_um3": {"400 to 700 nm": 9.9, "700 to 1350 nm": 2.8}, "mean_interband_ε2_from_800_to_2500_nm": 55}, "structure": {"cell": {"a": 6.184, "b": 15.128, "c": 8.17}, "sites": [["La", "8f", 0, 0.1167, 0.4213], ["Ga", "4a", 0, 0, 0], ["Ga", "8e", 0.25, 0.2853, 0.25], ["Ge", "8e", 0.25, 0.4517, 0.25], ["Ge", "8f", 0, 0.1883, 0.0593]], "relaxed_in": "r²SCAN", "starting_structure": "a calculated one from the Alexandria database"}, "ground_state": {"method": "r²SCAN", "program": "dft", "energy_above_hull_meV_per_atom": 86, "magnetic_order": "none"}, "notes_on_the_results": {"notes": ["The free electrons' plasma energy is 3.33 eV (4.8 along a, 1.3 along b and 2.9 along c). The plasmon is given for light polarised along a, where the crystal conducts best. With the transitions between bands, the lowest plasmon lies at 14.13 eV, where that polarisation's ε₁ rises through zero and ε₂, with the free electrons' part, is 0.30.", "Up to 8 eV, the mean ε₂ of the transitions between bands has a local peak of 64 at 0.9 eV. For light polarised along a, the ε₂ of the transitions between bands is already over 1 at 0.3 eV, the lowest energy that is looked at, so no onset is given. A clear window, in which it stays under 1 just above the plasmon, is looked for only where the plasmon lies under 5 eV.", "At 633 nm, by axis, ε is −5.5 + 28i along a, 3.7 + 35i along b and −9.9 + 37i along c. Depending on the polarisation, it reflects 63% along a, 61% along b and 68% along c, a contrast of 7 points.", "The absorption of a small sphere of it in water has no strong, clear peak between 0.5 and 5 eV, but rises to 58 μm² per μm³ by 5 eV. The sphere's plasmon needs ε₁ near −3.5 and a small ε₂.", "From 0.3 eV, the lowest energy that is looked at, to 0.45 eV the crystal is hyperbolic: ε₁ is negative for one polarisation and positive for another, and in both larger in size than ε₂. The loss matters least at 0.32 eV, where ε is −194 + 153i along a, 41 + 29i along b and 8.3 + 79i along c. Its upper end is set by the negative ε₁, and just beyond it ε is −79 + 79i along a."]}, "run_times": {"this_property": ["r²SCAN single point with independent-particle optics (18 atoms, 160 k-points, 80-point k-mesh for the optics, 275 bands, k·p interpolation between the k-points): 2.2 min on 16 vCPUs (Intel Xeon)."]}}